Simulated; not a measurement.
{"formula": "AgPdRhF6", "space_group": "P4_2nm", "property": "magnetic ground state among collinear orders", "method": {"name": "r²SCAN", "program": "dft", "known_error": "On insulators without a U in our tests, it told rightly whether a magnet has a net moment or is an antiferromagnet in 124 of 135, missed measured ordered moments by 0.4 μB on average, and gave an order to 9 of 22 that really have none. Its competing phases and elements may have used any of our builds. Put on one zero, their energies agreed within 0.13 meV per atom in nine of ten, but about one magnetic run in fifty ended in another state."}, "notes": ["The moments are spins alone, and a site's is that within a sphere whose radius is about 0.4 of its atom's shortest bond.", "A label such as F1 counts that element's sites, in the structure's order."], "caution": "Some of these results are doubtful; see the notes after them.", "values": {"magnetic_order": "antiferromagnetic", "kind_of_order_is_decided_in_this_method": true, "net_moment_μB_per_formula_unit": 0.0, "site_moments_μB": {"Pd": [1.35, -1.35], "F1": [0.06, -0.06], "F2": [0.05, -0.05], "F3": [0.06, -0.06]}, "list_of_orders": [{"order": "the ground state's order (spins opposed in half of the Pd–Pd pairs at 5.00 Å and half at 6.19 Å)", "energy_meV_per_magnetic_atom": -13.2}, {"order": "spins opposed in all of the Pd–Pd pairs at 5.00 Å and half at 6.19 Å", "energy_meV_per_magnetic_atom": -7.4}, {"order": "spins opposed in none of the Pd–Pd pairs at 5.00 Å and all at 6.19 Å", "energy_meV_per_magnetic_atom": -4.0}, {"order": "spins opposed in none of the Pd–Pd pairs at 5.00 Å and half at 6.19 Å", "energy_meV_per_magnetic_atom": -2.0}, {"order": "parallel spins", "energy_meV_per_magnetic_atom": 0}]}, "structure": {"cell": {"a": 5.005, "c": 10.162}, "sites": [["Ag", "2a", 0, 0, 0], ["Pd", "2a", 0, 0, 0.3292], ["Rh", "2a", 0, 0, 0.6656], ["F", "4c", 0.1763, 0.1763, 0.5123], ["F", "4c", 0.1914, 0.1914, 0.8109], ["F", "4c", 0.2184, 0.2184, 0.1719]], "relaxed_in": "r²SCAN", "starting_structure": "a calculated one from the Alexandria database"}, "ground_state": {"method": "r²SCAN", "program": "dft", "energy_above_hull_meV_per_atom": 41}, "notes_on_the_results": {"notes": ["By their coarse meshes of k-points, the list's energies can be several meV off.", "Spins are opposed in half of the Pd–Pd pairs at 5.00 Å and in half at 6.19 Å. The spins form (100) layers 2.5 Å apart, two up and two down.", "This is the lowest state found from eight collinear starts. The list's distances and energies, per Pd, are from rougher runs with fewer k-points, on the structure relaxed from parallel spins. With the full k-points, and relaxed only where that promised a gain, this state lies 13.1 meV per Pd below parallel spins. Relaxing this order promised next to no gain, so its structure is the one to which the parallel start relaxed. The list leaves out the state without moments, which lies at +791.", "Without a U, the gap in r²SCAN of a compound with moments on an open d shell can be several times too narrow."]}}